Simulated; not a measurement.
{"formula": "Mn2PdAu2", "space_group": "C2/m", "property": "orbital make-up of the electronic states", "method": {"name": "r²SCAN, with Löwdin's projections of the states", "program": "our DFT code", "known_error": "In our tests on 61 crystals, our DFT code and VASP agreed within 0.05 eV on a centre and 1 point on a share nine times in ten, but another choice of orbitals often changes a share by 10 to 60% of itself, and typically moves a centre by 0.1 eV, or by 0.3 for an early metal's d and 0.7 for a metal's p."}, "notes": ["Our DFT code projects the states on free atoms' orbitals, made orthogonal by Löwdin's method, and our own script averages over energy, so counts and shares are approximate.", "A shell's centre is the mean energy of the middle 80% of its filled states, over all its element's atoms, and its marks are the means around their 10% and 90% points. Its count includes its share of the bonds, so a formally empty shell has one too.", "Energies are from the Fermi level, and states are counted down to −12 eV. A shell may have gaps between its marks, so its centre is a mean and needn't be a level. Weight in a distant band can pull a mark far out, and the centre too.", "Densities of states are of both spins, and are converged to about 5%, except beside narrow peaks and in dips. Those at the Fermi level are averaged over about 0.1 eV, so beside a steep edge they take in its tail.", "These states are calculated without spin–orbit coupling, which would split Au 5d.", "The remaining notes are on the crystal's structure and ground state.", "r²SCAN can give a metal moments that are too large, or that the real one lacks, and can choose the wrong order.", "r²SCAN's large moments on Mn made several metals' volumes over 5% too large in our tests."], "caution": "Some of these results are doubtful; see the notes after them.", "structure": {"cell": {"a": 8.706, "b": 3.939, "c": 6.174, "beta": 131.26}, "sites": [["Mn", "4i", 0.4054, 0, 0.1982], ["Pd", "2a", 0, 0, 0], ["Au", "4i", 0.2035, 0, 0.6167]], "relaxed_in": "r²SCAN", "starting_structure": "a calculated one from the Alexandria database"}, "values": {"filled_shells": {"Mn 3d": {"electrons_per_atom": 5.4, "centre_eV": -3.64, "lower_mark_eV": -5.6, "upper_mark_eV": -2.0}, "Pd 4d": {"electrons_per_atom": 9.5, "centre_eV": -3.1, "lower_mark_eV": -5.5, "upper_mark_eV": -1.7}, "Au 5d": {"electrons_per_atom": 9.7, "centre_eV": -5.11, "lower_mark_eV": -6.5, "upper_mark_eV": -2.9}}, "states_at_the_fermi_level_per_eV_per_atom": 0.34, "mean_states_per_eV_per_atom_in_ranges_from_the_fermi_level": {"−1.5 to 0 eV": 0.34, "−0.3 to 0 eV": 0.33, "0 to 0.3 eV": 0.35, "0 to 1.5 eV": 0.59}, "shares_at_the_fermi_level_percent": {"Mn 3d": 31, "Pd 4d": 10, "Au 5d": 7, "the rest": 53}, "states_at_the_fermi_level_per_eV_per_atom_of_its_element": {"Mn 3d": 0.26, "Pd 4d": 0.17, "Au 5d": 0.059}}, "ground_state": {"method": "r²SCAN", "program": "our DFT code", "energy_above_hull_meV_per_atom": 26, "magnetic_order": "antiferromagnetic"}, "notes_on_the_results": {"notes": ["Within 1.5 eV of the Fermi level the density of states, per eV and atom and averaged over about 0.1 eV, is highest (1.16) at the upper end of that range. Within 1.5 eV of the Fermi level it is lowest (0.27) at −0.65 eV.", "The rest of the states lies in shells that aren't named, such as most elements' outer s, or in no orbital, as between the atoms. At the Fermi level it is so large that the named shells are a poor description. Most metals' empty p shells aren't projected on, so their neighbours' counts and shares take in part of that weight.", "The remaining notes are on the crystal's structure and ground state.", "The crystal's relaxation moved far from the starting structure.", "The crystal's relaxation began in space group P-1 with 10 atoms in the primitive cell, and ended within 0.03 Å of the higher symmetry of space group C2/m."]}, "run_times": {"this_property": ["Our DFT code, r²SCAN single point with density of states (10 atoms, 320 k-points, 2,016-point k-mesh for the density of states, spin-polarised): 2.6 min on 16 vCPUs (Intel Xeon)."]}}